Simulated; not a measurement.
{"formula": "Ag2AlBO4", "space_group": "I-4", "property": "Seebeck coefficient against doping and temperature", "of": {"carriers": "holes"}, "method": {"name": "Boltzmann equation at a constant relaxation time, on HSE06's bands with spin–orbit coupling, as our own script fitted them to its levels and r²SCAN's", "program": "The DFT code and BoltzTraP2 26.3.1", "known_error": "In our only tests with gaps over 1 eV in r²SCAN, on three oxides and TiCoSb, whose gaps reach 2.2 eV, it fell short of all 14 measured coefficients, typically by a third."}, "notes": ["BoltzTraP2 interpolated the bands from 296 k-points that symmetry leaves distinct, and misses further points near the edges by about 1 meV.", "Each mass is that of one parabolic band with as many holes and the same conductivity or Seebeck coefficient.", "The values without an axis are for grains of all orientations side by side.", "While one sign of carrier conducts, the coefficient depends on how the relaxation time changes with energy, and not on its length. The second set of values has scattering in proportion to the density of states, which in doped crystals missed measurements by more, nearly always falling short, and sometimes had the wrong sign.", "Doping only moves the Fermi level in the static crystal's bands, which is crude at 10²¹ per cm³. Phonon drag and polarons are left out, and whether the crystal can be so doped or so heated isn't calculated.", "The remaining notes are on the crystal's structure and ground state.", "r²SCAN puts Cu's and Ag's filled d levels too high, so such a compound's gap is typically 0.8 to 1.5 eV too narrow, and can close."], "caution": "Some of these results are doubtful; see the notes after them.", "structure": {"cell": {"a": 4.837, "c": 7.427}, "sites": [["Ag", "2a", 0, 0, 0], ["Ag", "2c", 0, 0.5, 0.25], ["Al", "2b", 0, 0, 0.5], ["B", "2d", 0, 0.5, 0.75], ["O", "8g", 0.1141, 0.2762, 0.6354]], "relaxed_in": "r²SCAN", "starting_structure": "a calculated one from the Alexandria database"}, "values": {"net_doping_per_cm3": [1e+18, 1e+19, 1e+20, 1e+21], "seebeck_coefficient_microvolt_per_K": {"300 K": [822, 623, 425, 227], "600 K": [866, 668, 470, 270], "900 K": [891, 693, 494, 295]}, "seebeck_coefficient_with_scattering_by_density_of_states_microvolt_per_K": {"300 K": [800, 601, 404, 210], "600 K": [864, 665, 467, 269], "900 K": [895, 697, 499, 300]}, "seebeck_coefficient_by_axis_microvolt_per_K": {"a": {"300 K": [818, 619, 421, 223], "600 K": [865, 667, 468, 269], "900 K": [893, 694, 496, 297]}, "c": {"300 K": [841, 643, 444, 246], "600 K": [873, 675, 476, 276], "900 K": [884, 685, 487, 286]}}, "conductivity_over_relaxation_time_1e18_per_ohm_m_s": {"300 K": [0.0055, 0.055, 0.55, 5.3], "600 K": [0.0043, 0.043, 0.43, 4.2], "900 K": [0.0035, 0.035, 0.35, 3.4]}, "conductivity_over_relaxation_time_by_axis_1e18_per_ohm_m_s": {"a": {"300 K": [0.0069, 0.069, 0.69, 6.6], "600 K": [0.0052, 0.052, 0.52, 5.0], "900 K": [0.0042, 0.042, 0.42, 4.1]}, "c": {"300 K": [0.0028, 0.028, 0.28, 2.8], "600 K": [0.0024, 0.024, 0.24, 2.4], "900 K": [0.002, 0.02, 0.2, 1.9]}}, "fermi_level_below_the_valence_band_top_eV": {"300 K": [-0.19, -0.13, -0.07, -0.01], "600 K": [-0.43, -0.31, -0.19, -0.07], "900 K": [-0.68, -0.5, -0.33, -0.14]}, "conductivity_mass_in_electron_masses": {"300 K": [5.1, 5.1, 5.1, 5.3], "600 K": [6.6, 6.6, 6.6, 6.8], "900 K": [8.1, 8.1, 8.1, 8.3]}, "seebeck_mass_in_electron_masses": {"300 K": [13, 13, 13, 12], "600 K": [9.0, 9.0, 9.0, 8.6], "900 K": [7.2, 7.2, 7.2, 7.0]}, "highest_power_factor_over_relaxation_time_1e10_W_per_m_K2_s": {"300 K": 28, "600 K": 30, "900 K": 30}, "doping_at_that_power_factor_per_cm3": {"300 K": 1e+21, "600 K": 1e+21, "900 K": 1e+21}, "seebeck_coefficient_at_that_power_factor_microvolt_per_K": {"300 K": 227, "600 K": 270, "900 K": 295}, "gap_of_these_bands_eV": 2.44}, "ground_state": {"method": "r²SCAN", "program": "dft", "energy_above_hull_meV_per_atom": 71, "magnetic_order": "none"}, "notes_on_the_results": {"notes": ["The holes are so heavy that they may hop rather than move in bands, which the calculation assumes.", "The bands are r²SCAN's, corrected by a fit to HSE06's own levels at 60 k-points. Near the edges the fit misses a point that is left out of it by about 1 meV, on average.", "The bands have a gap of 2.44 eV, against a gap of 1.29 eV in r²SCAN with spin–orbit coupling.", "Within 0.3 eV of their top, the valence bands have maxima at the zone-boundary point k = (0.5, 0, 0.5) (2 valleys, in one spin–orbit branch), at the zone-boundary point k = (0.5, 0, 0.5) (4 valleys, in one spin–orbit branch, 0.01 eV lower), at a point near k = (0.04, 0.5, 0) (4 valleys, in one spin–orbit branch, 0.17 eV lower), at the zone-boundary point k = (0.5, 0, 0.5) (4 valleys, in one spin–orbit branch, 0.21 eV lower) and further off at other points. Here k is in the reciprocal axes of the conventional cell. Valleys with a barrier of under 15 meV between them count as one. Where the coupling parts the spins, a valley that is named for a point may lie beside it.", "The highest power factor is sought among the dopings of 10¹⁷ to 10²¹ per cm³ that give the coefficient the carriers' own sign, and leave the Fermi level within 0.5 eV of the gap. At 300, 600 and 900 K it is still rising at one of those limits."]}, "run_times": {"this_property": ["r²SCAN+SOC single point with band energies, 3 runs (8 atoms, 5×5×5 k-mesh): from 10 s (bands at 67 k-points) to 16 s (bands at 157 k-points) on 16 vCPUs (AMD EPYC), summing to 39 s.", "r²SCAN+SOC single point with band energies, 2 runs (8 atoms, 5×5×5 k-mesh): 12 s (bands at 14 k-points) and 14 s (bands at 24 k-points) on 4 vCPUs (AMD EPYC).", "Gaussian-process model of a hybrid's correction to the bands, 3 runs: 2 to 4 s each on 4 vCPUs (AMD EPYC), summing to 8 s.", "HSE06+SOC single point with band energies, 2 runs (8 atoms, 4×4×4 k-mesh, light settings): 43 s (bands at 20 k-points) and 56 s (bands at 26 k-points) on 16 vCPUs (AMD EPYC).", "BoltzTraP2, band interpolation and Boltzmann transport (8 atoms, 12 bands, 296 irreducible k-points): 11 s on 4 vCPUs (AMD EPYC).", "BoltzTraP2, band interpolation and search for valleys (8 atoms, 12 bands, 296 irreducible k-points): 5 s on 4 vCPUs (AMD EPYC).", "Together these used 40 vCPU-minutes."]}}